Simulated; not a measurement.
{"formula": "Ag6Zn3Ga2", "space_group": "P-1", "property": "plasma frequency and Fermi velocity", "method": {"name": "r²SCAN", "program": "The DFT code and BoltzTraP2 26.3.1", "known_error": "In our tests on 28 metals, its plasma frequencies missed the measured ones by 13% in the median and were mostly too high, most of all in the magnets Fe and FeSn, at 1.7 and 2.6 times the measured."}, "notes": ["BoltzTraP2 interpolated the bands from 12924 irreducible k-points. The sums over the Fermi surface are at 300 K, without spin–orbit coupling. The plasma frequency is Drude's, unscreened. All electrons are taken to have one mean free path λ, which isn't calculated. Correlations that make electrons heavier are left out."], "values": {"plasma_frequency_eV": 6.26, "rms_fermi_velocity_1e5_m_per_s": 10.0, "resistivity_times_mean_free_path_1e-16_ohm_m2": 13.5, "lowest_plasma_frequency_eV": 5.21, "highest_plasma_frequency_eV": 6.74, "resistivity_times_mean_free_path_along_best_axis_1e-16_ohm_m2": 11.5, "resistivity_times_mean_free_path_along_worst_axis_1e-16_ohm_m2": 18.0}, "structure": {"cell": {"a": 4.962, "b": 5.3, "c": 7.673, "alpha": 89.66, "beta": 93.48, "gamma": 116.42}, "sites": [["Ag", "2i", 0.1982, 0.1885, 0.6363], ["Ag", "2i", 0.2306, 0.3606, 0.2754], ["Ag", "2i", 0.2797, 0.5976, 0.9213], ["Zn", "1a", 0, 0, 0], ["Zn", "2i", 0.2733, 0.7171, 0.5517], ["Ga", "2i", 0.3372, 0.8971, 0.2193]], "relaxed_in": "r²SCAN", "starting_structure": "a calculated one from the Alexandria database"}, "ground_state": {"method": "r²SCAN", "program": "dft", "energy_above_hull_meV_per_atom": 39, "magnetic_order": "none"}, "notes_on_the_results": {"notes": ["The plasma frequency is 6.74 eV at 28° from [111], 6.71 at 12° from [1−10] and 5.21 at 5° from [11−1], with a root mean square of 6.26. On their own k-mesh, these sums have 0.24 states per eV and atom at the Fermi level.", "The resistivity times λ is 11.5 × 10⁻¹⁶ Ω m² at 23° from a, 12.6 at 27° from [011] and 18.0 at 5° from [11−1], with a harmonic mean of 13.5."]}, "run_times": {"this_property": ["r²SCAN single point with band energies, 26 runs (11 atoms, 288 k-points): from 23 s (bands at 217 k-points) to 51 s (bands at 994 k-points) on 16 vCPUs, summing to 15 min.", "BoltzTraP2, band interpolation and Boltzmann transport, 3 runs (11 atoms, 5 bands): from 16 s (217 irreducible k-points) to 19 s (1,616 irreducible k-points) on 4 vCPUs (Intel Xeon), summing to 51 s.", "BoltzTraP2, band interpolation and Boltzmann transport, 2 runs (11 atoms, 6 bands): 64 s (4,538 irreducible k-points) and 7.4 min (12,924 irreducible k-points) on 32 vCPUs (Intel Xeon).", "Together these used 8.5 vCPU-hours."]}}